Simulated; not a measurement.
{"formula": "LiPuSnCl6", "space_group": "P-31c", "property": "band gap", "method": {"name": "HSE06, without phonons or spin–orbit coupling", "program": "dft", "known_error": "We have no test on such magnets, and in our tests on four magnetic dioxides of actinides HSE06 missed the measured gap by 0.3 eV on average."}, "notes": ["The least direct gap is taken within one spin.", "HSE06's band edges were sought on its k-mesh, at points where the ground state's bands lie at or near their edges, and where its own levels pointed to a narrower gap. So a place that symmetry doesn't fix is usually taken from those bands, and is only rough.", "Spin–orbit coupling, which is left out, splits a partly filled f shell, and may change this gap markedly.", "Coordinates of k are in the reciprocal axes of the conventional cell.", "The remaining notes are on the crystal's structure and ground state.", "A partly filled 5f shell has several states in r²SCAN, and a calculation can end in one that is up to 0.1 eV per atom above the lowest, with another gap and another ranking of the magnetic orders.", "r²SCAN puts the filled 5f levels of plutonium too high and the empty ones too low, so the real gap may be much wider than r²SCAN's, as it was by 1.5 to 2 eV in our tests of three dioxides.", "r²SCAN+rVV10 can choose the wrong magnetic order, or give one to a crystal that really has none."], "caution": "The crystal's structure or ground state is in some doubt; see the notes after the results.", "structure": {"cell": {"a": 6.741, "c": 12.185}, "sites": [["Li", "2c", "1/3", "2/3", 0.25], ["Pu", "2d", "2/3", "1/3", 0.25], ["Sn", "2b", 0, 0, 0], ["Cl", "12i", 0.0182, 0.3592, 0.129]], "relaxed_in": "r²SCAN+rVV10", "starting_structure": "a calculated one from the Alexandria database"}, "values": {"band_gap_eV": 3.3, "gap_type": "indirect, but nearly direct", "valence_top_at": "near k = (0.33, 0, 0)", "conduction_bottom_at": "M", "least_direct_gap_eV": 3.31, "least_direct_gap_at": "M", "band_gap_with_spin_orbit_eV": null}, "ground_state": {"method": "r²SCAN+rVV10", "program": "dft", "energy_above_hull_meV_per_atom": 62, "band_gap_eV": 1.08, "band_gap_with_spin_orbit_eV": 0.91, "magnetic_order": "ferromagnetic", "kind_of_order_is_decided_in_this_method": false}, "notes_on_the_results": {"notes": ["At their nearest, the two edges' k-points lie 0.18 Å⁻¹ apart.", "Both edges belong to the majority spin.", "HSE06 with spin–orbit coupling isn't set up here for magnets. The change that the coupling makes in r²SCAN+rVV10 would leave a gap of 3.13 eV, but what it does to this partly filled shell there needn't hold in HSE06.", "The remaining notes are on the crystal's structure and ground state.", "The ground state's moments on plutonium are the spins alone, without the orbital moments that spin–orbit coupling brings. The real moments on plutonium, and their order, may be quite different, or they may vanish.", "The magnetic order is undecided, since the lowest states are too close to rank with confidence.", "A distortion to a lower symmetry strains the crystal by up to 0.5%, which is averaged out in the structure that is given."]}, "run_times": {"this_property": ["HSE06 single point with band energies, 2 runs (18 atoms, 18 k-points, bands at 5 k-points, spin-polarised): 10 to 12 min each on 16 vCPUs (Intel Xeon).", "PBEsol+U single point, 2 runs (18 atoms, 12 k-points, spin-polarised): 22 to 62 s each on 4 vCPUs (Intel Xeon).", "PBEsol+U search for the lowest filling of the orbitals (18 atoms, 12 k-points, spin-polarised, light settings): 2.5 min on 4 vCPUs (Intel Xeon).", "Together these used 6.0 vCPU-hours."]}}